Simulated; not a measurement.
{"formula": "Li2OsBr6", "space_group": "P-31m", "property": "refractive index and optical absorption", "method": {"name": "r²SCAN+rVV10 by independent particles, moved to HSE06's gap, without excitons, local fields, phonons or spin–orbit coupling", "program": "dft", "known_error": "We have no test on magnets, and in our tests on 54 other crystals with direct gaps over 1.2 eV, it missed the refractive index measured below the gap by 3% on average."}, "notes": ["Spin–orbit coupling, which is left out, may change the gap and this spectrum.", "The onsets share the error of HSE06's gap. In our one test on a magnet of a 4d or 5d metal HSE06's gap was about 2 eV wider than the measured one, and in 44 magnetic insulators of 3d metals it missed by 0.7 eV on average.", "The remaining notes are on the crystal's structure and ground state.", "Without a U, the gap in r²SCAN+rVV10 of a compound with moments on an open d shell can be several times too narrow.", "The magnetic orders were compared without spin–orbit coupling, which is strong on Os, and can change which is lowest.", "r²SCAN+rVV10 can choose the wrong magnetic order, or give one to a crystal that really has none."], "caution": "Some of these results are doubtful; see the notes after them.", "structure": {"cell": {"a": 6.517, "c": 6.153}, "sites": [["Li", "2c", "1/3", "2/3", 0], ["Os", "1a", 0, 0, 0], ["Br", "6k", 0.312, 0, 0.2359]], "relaxed_in": "r²SCAN+rVV10", "starting_structure": "a calculated one, made by putting other elements into a structure from the Materials Project or the Crystallography Open Database and relaxing it with the learned potential PET-OMat"}, "values": {"refractive_index_at_long_wavelengths": 2.26, "electronic_permittivity": 5.11, "refractive_index_at_589_nm": 2.25, "refractive_index_at_589_nm_by_polarisation": {"across c": 2.15, "along c": 2.44}, "birefringence_at_long_wavelengths": 0.111, "birefringence_at_589_nm": 0.315, "abbe_number": null, "onset_of_direct_absorption_at_1_per_μm_eV": 1.39, "onset_above_band_gap_eV": 0.01, "onset_of_direct_absorption_at_10_per_μm_eV": 2.42, "direct_absorption_at_589_nm_per_μm": 4.4, "efficiency_of_an_ideal_solar_cell_0.5_μm_thick_by_direct_absorption_percent": 29.8}, "ground_state": {"method": "r²SCAN+rVV10", "program": "dft", "energy_above_hull_meV_per_atom": 3, "magnetic_order": "antiferromagnetic"}, "notes_on_the_results": {"notes": ["Every transition is moved up by 1.00 eV, which makes the least direct gap 1.39 eV, as in HSE06. That is also its band gap.", "The transition across r²SCAN+rVV10's least direct gap is forbidden or nearly so: its Kane energy 2|p|²/m is under 0.01 eV. No transition at that point up to 3.0 eV higher has a mean Kane energy of 1 eV.", "Up to 8 eV, the mean ε₂, smoothed by 0.1 eV, has 6 peaks, of which the lowest in energy and the most prominent are 2.0 at 1.5 eV, 3.0 at 2.5 eV, 4.1 at 5.2 eV and 3.9 at 7.1 eV.", "Light of 589 nm lies above the direct gap, so the index there is the real part of a complex one, which we haven't tested and which can change fast with the wavelength. The mean index doesn't rise from 656 nm to 486, where it is 2.47 and 2.27, so it has no Abbe number.", "The mean indices, the absorption, its onsets and the efficiency are from n and k averaged over the three principal polarisations, whose permittivities are the eigenvalues of the complex tensor. The electronic permittivity is the mean of those eigenvalues in the static limit, and so needn't be the mean index squared. At 589 nm the three polarisations have indices of 2.13, 2.17 and 2.44, and coefficients 4πk/λ of 8.3, 4.1 and 0.81 per μm. The calculated state has less symmetry than the space group, so the principal polarisations aren't those that the space group singles out, and this spectrum is that of one domain. A figure across c is from ε averaged over that plane. Where the polarisations differ much, a real film or powder can be far from their mean, depending on its grains' size and orientation.", "Sunlight (AM1.5G) offers 33.5 mA/cm² above the band gap of 1.39 eV, of which a film 500 nm thick on a mirror, with no reflection at its front, absorbs 29.8. With only the radiative loss of a perfect absorber with that gap, a film's efficiency would be 29.8%. That is as uncertain as the absorption near the edge.", "The shift exceeds the gap that it corrects, so the strength of the absorption near the edge is uncertain. Where that absorption is strong, the index is uncertain too, even at long wavelengths. In a magnet one shift for all transitions is crude, and those within an ion's own shell, which colour many such crystals, are missing. Its magnetic order, with its orbitals, has less symmetry than the given structure, and so adds to any difference between polarisations. Domains, or warmth, would average that part out. Local fields would lower the index and the absorption most for light polarised perpendicular to its layers. In our tests on four layered semiconductors, that index less the one within the layers was 0.2 to 0.6 too high, so a large birefringence may be half the real one, and a small one many times too small or of the wrong sign. If p, d or f levels of Os form a band edge, spin–orbit coupling mixes them, which can brighten a weak or forbidden transition, though not one that parity forbids.", "The order of its spins splits polarisations that the given structure makes alike, so the spread of the onsets is unsure, and the birefringence may owe something to that order.", "The remaining notes are on the crystal's structure and ground state.", "In its magnetic order, a distortion strains the crystal by up to 0.5% and shifts atoms by up to 0.01 Å, which is averaged out in the structure that is given.", "By the formula's charges, its Os has four 5d electrons, and in an octahedron spin–orbit coupling usually leaves such an ion with no moment (J = 0). So the real crystal may well have no moments on Os, and no order of them. In our tests K₂OsBr₆ and Ba₂YIrO₆ kept their moments even with the coupling, though both are really non-magnetic (Warzanowski et al., doi:10.1103/PhysRevB.108.125120, 2023; and Hammerath et al., arXiv:1707.06027, 2017)."]}, "run_times": {"this_property": ["HSE06 single point with band energies (18 atoms, 18 k-points, bands at 5 k-points, spin-polarised): 57 s on 16 vCPUs (AMD EPYC).", "r²SCAN+rVV10 single point with independent-particle optics (18 atoms, 96 k-points, 48-point k-mesh for the optics, 157 bands, k·p interpolation between the k-points, spin-polarised): 70 s on 16 vCPUs (AMD EPYC).", "r²SCAN+rVV10 single point with independent-particle optics (18 atoms, 96 k-points, 1 k-point for the optics, 33 empty bands, spin-polarised): 4.6 min on 16 vCPUs (AMD EPYC).", "Together these used 1.8 vCPU-hours."]}}